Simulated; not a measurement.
{"formula": "ErP", "space_group": "Fm-3m", "property": "dilute substitutional solute", "of": {"solute": "S"}, "method": {"name": "r²SCAN supercell, relaxed in a fixed cell and corrected for its strain", "program": "our DFT code", "known_error": "In pure non-magnetic metals, plain r²SCAN missed 22 measured heats of solution by 0.13 eV on average and up to 0.5, 32 changes of volume by 0.6 Å³ and up to 3.8, with transition metals' the worst, and 18 bindings with a vacancy by 0.07 eV and up to 0.2, and all three heats at saturation were 0.3 to 0.7 eV too high; no compound was checked."}, "notes": ["One atom of S took the place of one of P or Er in a supercell of 54 atoms that repeats every 11.9 Å, and the atoms were relaxed in the fixed cell. Each of two unlike sites was calculated.", "The remaining notes are on the crystal's structure and ground state.", "Er is calculated as trivalent, with its 4f electrons held in the core, so their moment and levels are left out. Its PAW file is pslibrary's, regenerated with an added f projector that was set by agreement with VASP."], "caution": "Some of these results are doubtful; see the notes after them.", "values": {"replaces": "P", "heat_of_solution_from_its_element_eV": -5.41, "chemical_potential_of_the_replaced_atom_for_that_heat_from_its_element_eV": -3.72, "heat_of_solution_at_saturation_eV": -0.23, "change_of_volume_Å3_per_solute_atom": -2.9, "strongest_binding_with_a_neighbouring_vacancy_that_is_not_rare_at_that_chemical_potential_eV": null}, "structure": {"cell": {"a": 5.605}, "sites": [["Er", "4a", 0, 0, 0], ["P", "4b", 0.5, 0.5, 0.5]], "relaxed_in": "r²SCAN", "starting_structure": "a calculated one from the Materials Project"}, "ground_state": {"method": "r²SCAN", "program": "our DFT code", "energy_above_hull_meV_per_atom": 0, "magnetic_order_without_4f_moments": "none"}, "notes_on_the_results": {"notes": ["With a lone vacancy of Er, a check fails. It seems to shift the Fermi level of so small a supercell, which can make its energy far too high. So any figure below for the binding energy is only as calculated, and doesn't count as a value.", "Its heat of solution on P is −5.41 eV, counted from orthorhombic S₈ (space group Fddd), so dissolving it gives off heat. That is for the growth of the host that favours the solute most, with a chemical potential, counted from the element at 0 K, of −3.72 eV for P, in equilibrium with elemental Er. The heat would be 3.35 eV on Er, in the growth that favours each. So those differences needn't be site preferences. The S prefers the site of P to that of Er by 12.45 eV where the host is grown poorest in P, and the site of P to that of Er by 5.06 eV where it is poorest in Er. At saturation the heat on P is −0.23 eV, with chemical potentials, counted from the elements at 0 K, of −5.18 eV for S and −3.72 eV for P, in equilibrium with solid Er₆P₅S from Alexandria. That heat depends on how stable solid Er₆P₅S really is, for which only a predicted structure was used. With little or no cost even then, it may dissolve far beyond the dilute limit, or form a compound that isn't listed.", "With the S on P, relaxing moves the nearest atoms: 6 Er by 0.04 Å outwards. The S stays on the site, and as nearest neighbours has 6 Er at 2.84 Å. By the cell's stress and the host's bulk modulus, each atom of S would shrink the crystal by 2.9 Å³, or 13% of a mean atom's volume. This state has no moments, and no run started with one on the solute.", "On Er the S would change the volume by +0.3 Å³, ends 1.08 Å off the site, and has 3 P at 2.30 Å.", "Its binding energy with a vacancy of P at 3.96 Å is −0.22 eV, so they repel. There the S, which is on P, moves 0.02 Å towards the empty site. With other neighbours it is 0.79 eV for Er at 2.80 Å. Each is counted from the solute and the vacancy in cells of their own, with every cell corrected for its strain. A lone vacancy takes −0.19 eV on P and 7.56 eV on Er, in the growth for which the heat of solution is given. A kind that takes over 0.3 eV more than the cheapest is rare, and its binding doesn't count.", "No site between the atoms was calculated. Each cell was relaxed again after the S, or a lone vacancy's neighbour, had been pushed 0.3 Å off its place, so that no symmetry could hold it. That lowered the cell's energy by 0.64 eV for the lone S on Er, and the results above are for that form. A lower form may still have been missed. Zero-point motion and the entropy of vibrations are left out. The 4f electrons of Er are held in the core, so their moments are left out, and their number can't change.", "The remaining notes are on the crystal's structure and ground state.", "In r²SCAN the crystal came out without moments, but a metal with much Er can have a lower state with weak 5d moments, as the element has. The crystal's height above the hull, if any, would then be slightly too high."]}, "run_times": {"this_property": ["Choice of a supercell: 4 s on 16 vCPUs (AMD EPYC).", "Our DFT code, r²SCAN single point, 3 runs (2 atoms, 15×15×15 k-mesh): 10 s each on 4 vCPUs (Intel Xeon), summing to 30 s.", "Our DFT code, r²SCAN single point, 7 runs (5×5×5 k-mesh): from 31 s to 2.4 min (both of those: 54 atoms) on 16 vCPUs, summing to 7.2 min.", "Our DFT code, r²SCAN relaxation in a fixed cell, 19 runs (16 k-points): from 9 s (53 atoms, 4 steps) to 1.7 min (54 atoms, 4 steps) on 16 vCPUs, summing to 12 min.", "Together these used 5.2 vCPU-hours.", "Its runs, timed or not, include those on the perfect crystal, but not any shared ones behind its elements' energies and its competing phases."]}}